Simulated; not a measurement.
{"material": "amorphous SiO₂/largely crystalline HfO₂ with an oxide layer of Dy, at 3.6×10¹⁴ cations/cm²", "family": "thinner and thicker dipole layers between amorphous silica and largely crystalline hafnia", "design": {"dopant": "Dy", "codopant": null, "share": 50, "cations": 4}, "added_cations_1e14_per_cm2": {"Dy": 3.63}, "method": "Learned potentials made this structure. NEP89 quenched the two films, and PET-MAD relaxed them, and then, with every mass set to 25 u, melted the middle of the stack at 5000 K, held it at 3200 K for 4.5 ps, cooled it to 1400 K in 9 ps and then to 100 K, and relaxed it. r²SCAN in our DFT code at 500 eV (PAW, Γ point, dipole correction) then relaxed it for up to 12 steps, towards 0.12 eV/Å. Atoms tagged 0 stayed where the potentials put them, and those tagged 2 moved as one body. The undoped stacks' and crystalline oxides' values were calculated beforehand in our DFT code, with the same PAW files. A threshold shift is the vacuum step of a blank, which is the same stack with a layer of HfO₂, less this stack's. The learned potential is poor for open 4f shells, so it melted Y in place of Dy, and only the DFT relaxation tells the two apart. There Dy is trivalent, with its 4f electrons held in the core, so their levels are left out of the gap. The blank's layer has as many cations as this one. What HSE06 adds to the blank is taken from a blank with eight. No cell was tested for whether bonds still join the silica to the hafnia.", "check_against_measurements": "At this dose the method failed its check. With La, Al and Y, mean shifts from the blank were 0.165 V off, where predicting no shift gives 0.166, though the three came out in the measured order. From the stack with no layer, which wasn't the check's zero, they were 0.05 V off. The measured values were interpolated or scaled from other doses, and the other elements and quantities are unchecked at this one. Measured with Dy alone, in other stacks: about −0.25 V from a 1 nm cap, of which an unknown share reached the interface (Van Elshocht et al., Journal of Vacuum Science and Technology B 27, 209, 2009).", "limits": "There is no silicon channel, gate metal or fixed charge, and the layer was put at the interface by hand. The potentials have no explicit long-range electrostatics. PET-MAD's energies favour large dipoles more than r²SCAN's do, so it probably exaggerates differences between layers. The slab's free faces can set its gap. The melt's height is fixed by an assumed volume for each oxide, which the added thickness mostly repeats.", "note": "This is one small glass. Its step scatters from glass to glass by 0.6 to 1.2 V, depending on the layer, so only the mean of many is a prediction. A state's shares are as our DFT code divides it among the atoms, and another division would give other shares.", "caution": "Some of these results are doubtful; see the notes after them.", "zero_of_the_shifts": "The blank only adds HfO₂ to HfO₂, which should shift nothing, yet its vacuum step lies 0.21 ± 0.05 V from that of the stack with no layer, for an unknown cause. So the zero of these shifts is unsure by about that much, and those from the blank were mostly more negative than the measured ones. This layer's mean shift is negative from the blank and positive from the stack with no layer, so the calculation doesn't show which way it moves a threshold.", "threshold_shift_of_all_cells_V": {"mean": -0.096, "standard_error": 0.072, "cells": 127, "mean_from_the_stack_with_no_layer": 0.116}, "r2SCAN": {"vacuum_step_hafnia_less_silica_eV": -0.808, "slab_gap_eV": 3.911, "highest_filled_state_shares": {"O": 0.96, "Si": 0.0, "Hf": 0.04, "Dy": 0.0}, "lowest_empty_state_shares": {"O": 0.51, "Si": 0.01, "Hf": 0.43, "Dy": 0.05}, "threshold_shift_V": 0.047, "largest_force_left_eV_per_angstrom": 0.088, "dopants": {"Dy": {"effective_coordination_number": 5.25, "oxygen_bond_angstrom": 2.286, "share_of_its_oxygens_on_Si": 0.4, "share_of_its_oxygens_on_Hf": 0.75}}, "Si_O_Si_bridges": 44, "oxygens_on_one_Si": 8, "O_O_bonds": 0}, "structure_from_the_learned_potentials": {"cell_angstrom": [10.5, 10.5, 28.0], "elements": "O Si O O O Si Si Si Si O O Si O O Si O O Si O O O Si O O O O O Si Si Si O O O O O Si O Si O Si O O O Si Si O O O Si Si O O Si O Si O O O O O O Si O O Si O O O O O O Si Hf O O Hf O Hf O Hf O O Hf O Hf O O O O O Hf Hf Hf O O Hf O O O Hf O Hf O Hf O O O O Hf Hf Hf Hf O Hf O O O Hf O O O O O Hf O Hf O O O O Hf O O O O Hf O O O O O Hf O O O O O Dy O Dy O Dy O Dy", "tags": "0001011010000111101011011110001101000101110000011001111010000110010101112222112111222211111122212211222211112211122221122121221111122111212222111111111111", "positions_angstrom": [[9.705, 2.914, 5.237], [5.353, 4.503, 6.648], [2.316, 9.972, 5.762], [6.189, 3.626, 10.605], [0.91, 6.389, 7.578], [9.557, 6.307, 11.579], [6.5, 9.819, 10.797], [0.956, 6.766, 5.979], [1.796, 5.051, 11.409], [6.154, 0.969, 7.844], [7.594, 1.298, 5.676], [10.492, 2.656, 8.388], [0.578, 3.699, 7.292], [7.532, 8.844, 9.975], [5.555, 2.147, 10.91], [1.804, 7.475, 9.87], [0.734, 4.204, 17.053], [9.18, 1.547, 6.014], [5.189, 9.819, 9.866], [6.654, 5.392, 6.269], [4.011, 0.055, 13.975], [2.049, 8.592, 10.989], [1.204, 1.643, 8.766], [0.588, 8.792, 11.81], [8.727, 7.266, 12.587], [6.71, 0.952, 10.99], [0.936, 3.641, 11.659], [7.882, 5.614, 7.274], [3.874, 9.891, 6.299], [2.011, 6.292, 8.764], [0.649, 6.158, 11.833], [6.528, 6.255, 9.986], [5.508, 2.968, 6.131], [3.07, 5.087, 12.343], [10.183, 0.298, 5.664], [0.75, 9.684, 6.228], [4.953, 0.424, 5.596], [7.746, 7.296, 9.524], [9.308, 1.839, 7.613], [4.051, 1.652, 13.679], [2.2, 9.997, 10.13], [4.634, 2.066, 12.213], [0.666, 5.363, 5.156], [6.073, 1.426, 6.278], [3.725, 6.947, 6.461], [9.153, 5.271, 6.43], [5.13, 4.514, 8.269], [2.024, 5.005, 9.759], [9.796, 3.463, 11.248], [10.303, 4.247, 5.971], [4.221, 5.457, 6.004], [9.801, 3.315, 9.663], [1.013, 0.094, 9.195], [8.862, 9.974, 12.395], [6.328, 4.715, 9.397], [3.804, 10.355, 7.863], [9.497, 2.245, 12.214], [2.442, 7.147, 5.525], [4.506, 8.368, 6.224], [0.769, 9.697, 7.861], [0.193, 8.203, 5.762], [8.03, 8.695, 12.901], [7.681, 8.629, 14.452], [7.91, 7.113, 7.925], [4.909, 0.551, 8.813], [3.028, 8.416, 12.234], [7.689, 4.542, 8.496], [4.541, 1.854, 9.665], [3.37, 6.848, 8.057], [6.5, 9.051, 12.279], [9.198, 6.86, 10.105], [10.326, 10.256, 11.795], [0.919, 6.612, 22.406], [0.911, 2.61, 20.838], [0.919, 5.135, 21.022], [4.417, 1.358, 22.418], [9.989, 1.91, 15.093], [3.095, 0.046, 17.548], [2.669, 5.461, 22.838], [6.915, 9.747, 17.53], [6.994, 1.217, 18.097], [10.348, 8.979, 14.942], [6.166, 4.021, 21.312], [6.169, 0.209, 22.844], [0.915, 1.354, 22.418], [7.915, 10.388, 21.024], [4.263, 1.635, 17.447], [4.86, 4.275, 16.62], [0.142, 7.237, 17.116], [3.133, 6.315, 18.325], [7.95, 2.84, 18.721], [4.425, 4.574, 18.53], [7.917, 6.61, 22.408], [4.414, 7.858, 20.83], [0.917, 10.39, 21.016], [1.612, 6.034, 17.041], [2.666, 2.651, 22.792], [7.912, 2.611, 20.832], [2.481, 6.172, 15.343], [0.602, 2.503, 13.528], [6.17, 7.901, 22.786], [7.916, 1.359, 22.416], [4.418, 10.386, 21.029], [2.667, 4.019, 21.316], [0.022, 4.248, 14.334], [8.555, 5.754, 15.89], [1.42, 1.077, 18.109], [7.445, 3.57, 16.69], [6.167, 9.273, 21.314], [9.666, 9.275, 21.302], [5.833, 2.128, 16.418], [6.539, 5.803, 16.41], [0.845, 0.498, 12.853], [4.418, 6.606, 22.413], [2.661, 7.904, 22.783], [9.659, 2.655, 22.794], [7.913, 7.861, 20.823], [0.824, 2.876, 18.706], [2.604, 3.828, 19.098], [9.668, 5.466, 22.836], [4.416, 5.134, 21.023], [8.969, 4.791, 11.658], [9.667, 7.906, 22.773], [4.454, 7.899, 18.701], [4.414, 2.607, 20.833], [2.666, 9.272, 21.308], [2.634, 2.465, 13.916], [4.576, 9.028, 16.957], [7.03, 7.815, 16.671], [6.193, 3.815, 19.159], [9.548, 3.792, 15.951], [9.668, 0.211, 22.834], [6.167, 5.459, 22.837], [8.886, 9.493, 17.29], [5.471, 6.368, 14.853], [9.097, 7.844, 15.993], [2.662, 0.209, 22.837], [6.05, 9.11, 19.192], [7.916, 5.138, 21.021], [0.919, 7.86, 20.82], [6.164, 2.652, 22.787], [9.665, 4.023, 21.317], [5.64, 6.239, 18.221], [2.928, 9.225, 19.072], [2.038, 10.149, 15.954], [9.623, 3.921, 19.267], [5.066, 2.554, 14.616], [10.454, 0.302, 16.474], [6.305, 0.218, 15.816], [1.824, 9.253, 13.916], [10.23, 0.174, 10.232], [3.837, 4.857, 14.343], [9.594, 2.173, 17.585], [5.496, 8.89, 14.754]]}, "structure_after_r2SCAN": {"cell_angstrom": [10.5, 10.5, 28.0], "elements": "O Si O O O Si Si Si Si O O Si O O Si O O Si O O O Si O O O O O Si Si Si O O O O O Si O Si O Si O O O Si Si O O O Si Si O O Si O Si O O O O O O Si O O Si O O O O O O Si Hf O O Hf O Hf O Hf O O Hf O Hf O O O O O Hf Hf Hf O O Hf O O O Hf O Hf O Hf O O O O Hf Hf Hf Hf O Hf O O O Hf O O O O O Hf O Hf O O O O Hf O O O O Hf O O O O O Hf O O O O O Dy O Dy O Dy O Dy", "tags": "0001011010000111101011011110001101000101110000011001111010000110010101112222112111222211111122212211222211112211122221122121221111122111212222111111111111", "positions_angstrom": [[9.705, 2.914, 5.237], [5.353, 4.503, 6.648], [2.316, 9.972, 5.762], [6.19, 3.617, 10.59], [0.91, 6.389, 7.578], [9.53, 6.326, 11.585], [6.487, 9.82, 10.791], [0.956, 6.766, 5.979], [1.773, 5.074, 11.426], [6.154, 0.969, 7.844], [7.594, 1.298, 5.676], [10.492, 2.656, 8.388], [0.578, 3.699, 7.292], [7.513, 8.854, 9.955], [5.537, 2.151, 10.912], [1.8, 7.484, 9.866], [0.666, 4.277, 17.072], [9.18, 1.547, 6.014], [5.175, 9.817, 9.862], [6.654, 5.392, 6.269], [3.978, 0.105, 13.99], [2.031, 8.595, 10.996], [1.204, 1.643, 8.766], [0.561, 8.806, 11.795], [8.693, 7.276, 12.602], [6.686, 0.952, 10.992], [0.905, 3.669, 11.672], [7.882, 5.614, 7.274], [3.874, 9.891, 6.299], [2.011, 6.292, 8.764], [0.621, 6.178, 11.835], [6.526, 6.254, 9.983], [5.508, 2.968, 6.131], [3.031, 5.118, 12.379], [10.183, 0.298, 5.664], [0.75, 9.684, 6.228], [4.953, 0.424, 5.596], [7.735, 7.305, 9.52], [9.308, 1.839, 7.613], [4.014, 1.699, 13.683], [2.186, 10.002, 10.136], [4.618, 2.096, 12.218], [0.666, 5.363, 5.156], [6.073, 1.426, 6.278], [3.725, 6.947, 6.461], [9.153, 5.271, 6.43], [5.13, 4.514, 8.269], [2.02, 5.018, 9.776], [9.774, 3.483, 11.241], [10.303, 4.247, 5.971], [4.221, 5.457, 6.004], [9.804, 3.327, 9.658], [1.005, 0.095, 9.197], [8.828, 9.975, 12.375], [6.328, 4.715, 9.396], [3.804, 10.355, 7.863], [9.463, 2.269, 12.208], [2.442, 7.147, 5.525], [4.506, 8.368, 6.224], [0.769, 9.697, 7.861], [0.193, 8.203, 5.762], [7.993, 8.709, 12.906], [7.638, 8.668, 14.453], [7.91, 7.113, 7.925], [4.909, 0.551, 8.813], [2.991, 8.436, 12.256], [7.689, 4.542, 8.496], [4.526, 1.848, 9.667], [3.37, 6.848, 8.057], [6.476, 9.044, 12.26], [9.186, 6.888, 10.113], [10.296, 10.263, 11.785], [0.862, 6.669, 22.426], [0.854, 2.667, 20.858], [0.862, 5.192, 21.042], [4.36, 1.415, 22.438], [9.978, 1.938, 15.118], [3.042, 0.106, 17.556], [2.612, 5.518, 22.858], [6.858, 9.816, 17.553], [6.949, 1.28, 18.116], [10.299, 9.02, 14.942], [6.109, 4.078, 21.332], [6.112, 0.267, 22.864], [0.858, 1.412, 22.438], [7.858, 10.446, 21.044], [4.217, 1.688, 17.433], [4.823, 4.344, 16.65], [0.117, 7.324, 17.117], [3.091, 6.392, 18.346], [7.888, 2.911, 18.742], [4.376, 4.655, 18.555], [7.86, 6.668, 22.428], [4.357, 7.916, 20.85], [0.86, 10.447, 21.036], [1.56, 6.092, 17.092], [2.609, 2.709, 22.812], [7.855, 2.668, 20.852], [2.421, 6.195, 15.39], [0.55, 2.528, 13.539], [6.112, 7.958, 22.806], [7.859, 1.417, 22.436], [4.361, 10.443, 21.049], [2.61, 4.077, 21.336], [-0.043, 4.276, 14.336], [8.511, 5.819, 15.93], [1.38, 1.153, 18.11], [7.396, 3.631, 16.713], [6.11, 9.33, 21.334], [9.609, 9.333, 21.322], [5.795, 2.184, 16.43], [6.49, 5.876, 16.441], [0.791, 0.517, 12.857], [4.361, 6.663, 22.433], [2.604, 7.961, 22.803], [9.602, 2.712, 22.814], [7.856, 7.918, 20.843], [0.77, 2.945, 18.726], [2.538, 3.91, 19.104], [9.611, 5.523, 22.856], [4.359, 5.192, 21.043], [8.94, 4.81, 11.637], [9.61, 7.963, 22.793], [4.405, 7.973, 18.729], [4.357, 2.664, 20.853], [2.609, 9.329, 21.328], [2.58, 2.48, 13.907], [4.544, 9.098, 16.982], [6.959, 7.886, 16.664], [6.139, 3.881, 19.177], [9.5, 3.833, 15.967], [9.611, 0.268, 22.854], [6.11, 5.517, 22.856], [8.825, 9.548, 17.296], [5.408, 6.44, 14.888], [9.049, 7.91, 16.01], [2.605, 0.266, 22.857], [6.011, 9.164, 19.214], [7.86, 5.195, 21.041], [0.862, 7.917, 20.84], [6.107, 2.709, 22.807], [9.608, 4.08, 21.337], [5.598, 6.31, 18.252], [2.881, 9.301, 19.087], [1.991, 10.182, 15.971], [9.566, 3.981, 19.285], [5.002, 2.613, 14.635], [10.412, 0.349, 16.517], [6.266, 0.279, 15.827], [1.779, 9.311, 13.93], [10.213, 0.184, 10.223], [3.811, 4.928, 14.389], [9.546, 2.232, 17.602], [5.453, 8.941, 14.803]]}, "notes_on_the_results": {"known_limit": "Where our DFT code holds a lanthanide's 4f shell in the core, it uses pslibrary's PAW files with an added f projector. That projector was set by agreement with VASP, so a repeat in VASP isn't wholly independent. "}, "run_times": ["melt and quench of 2 cells with the learned potential PET-MAD, 64 runs (154 atoms): 2,453 to 8,651 s each on 4 vCPUs (AMD EPYC, Intel Xeon).", "r²SCAN relaxation in our DFT code, 128 runs (154 atoms): 119 to 1,497 s each on 16 vCPUs (AMD EPYC, Intel Xeon).", "HSE06 single point in our DFT code, 4 runs (154 atoms): 420 to 805 s each on 16 vCPUs (AMD EPYC, Intel Xeon)."]}